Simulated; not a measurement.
{"formula": "ZrCoPtZn", "space_group": "F-43m", "property": "optical response and colour of a metal", "method": {"name": "r²SCAN", "program": "dft", "known_error": "In our tests on 21 metals, its reflectance near 633 nm missed the measured one by 4 percentage points in the median, but by 19 to 28 in copper, TiN and AuAl₂, and in an earlier test by 38 in VN."}, "notes": ["The spectrum is that of independent particles, without local fields or spin–orbit coupling. The free electrons' damping isn't calculated, but taken as 0.1 eV. The transitions between bands are smeared by 0.1 eV, and their lifetimes, which would smooth peaks and dips, are left out.", "A reflectance is a flat surface's at normal incidence, and the colour is that of its mirror reflection in daylight. They and ε are means over polarisations. The film is free-standing and has that mean ε, and the sunlight is AM1.5G. The sphere is far smaller than the wavelength, and a value for a range is a mean over photon energy.", "These are the figures of the magnetic order that is given, and can change much with that order. The plasma energy and colour can be far off if the moments are false. Its magnetic order, with its orbitals, has less symmetry than the structure, and so adds to any difference between polarisations. Domains, or warmth, would average that part out.", "The lowest plasmon is taken as the first energy at which ε₁ rises through zero with an ε₂ under 2, or under 5 if that zero is sharp. The strongest peak of energy loss can lie far higher. Over 8 eV ε₁ often grazes zero, so the plasmon can be many eV wide, and another zero could have counted. Its energy hasn't been tested against measurement.", "The remaining notes are on the crystal's structure and ground state.", "r²SCAN puts the magnetic metals Cr, Fe and Co too low in energy beside many of their compounds, so one that has been made can seem unstable, most of all where that element is among its competing phases.", "r²SCAN can give a metal moments that are too large, or that the real one lacks, and can choose the wrong order."], "structure": {"cell": {"a": 6.27}, "sites": [["Zr", "4a", 0, 0, 0], ["Co", "4c", 0.25, 0.25, 0.25], ["Pt", "4d", 0.75, 0.75, 0.75], ["Zn", "4b", 0.5, 0.5, 0.5]], "relaxed_in": "r²SCAN", "starting_structure": "a calculated one from the Open Quantum Materials Database"}, "values": {"unscreened_plasma_energy_of_free_electrons_eV": 3.65, "lowest_plasmon_eV": 14.46, "interband_onset_eV": null, "reflectance_percent": {"450 nm": 46, "550 nm": 49, "633 nm": 48, "650 nm": 48}, "permittivity_at_633_nm": {"ε1": 8.1, "ε2": 19}, "interband_ε2": {"0.5 eV": 66, "0.75 eV": 28, "1 eV": 18, "1.25 eV": 17, "1.5 eV": 18, "2 eV": 19, "3 eV": 16, "5 eV": 10}, "colour_CIELAB": {"L*": 76, "a*": -3, "b*": 2, "C*": 4}, "sunlight_absorbed_by_an_opaque_piece_percent": 49, "daylight_through_a_10_nm_film_percent": 22, "width_of_hyperbolic_range_eV": null, "absorption_of_a_small_sphere_in_water_um2_per_um3": {"400 to 700 nm": 12, "700 to 1350 nm": 5.8}, "mean_interband_ε2_from_800_to_2500_nm": 26}, "ground_state": {"method": "r²SCAN", "program": "dft", "energy_above_hull_meV_per_atom": 58, "magnetic_order": "antiferromagnetic"}, "notes_on_the_results": {"notes": ["The free electrons' plasma energy is 3.65 eV (3.7 along a, 3.7 along b and 3.5 along c). The mean ε₁ first rises through zero at 1.04 eV, but with an ε₂ of 19 that is too damped to count as a plasmon. The lowest zero that is sharp, or has little loss, is the plasmon at 14.46 eV.", "Up to 8 eV, the mean ε₂ of the transitions between bands has a local peak of 66 at 0.5 eV. It is already over 1 at 0.3 eV, the lowest energy that is looked at, so no onset is given. A clear window, in which it stays under 1 just above the plasmon, is looked for only where the plasmon lies under 5 eV.", "At 633 nm, depending on the polarisation, the reflectance runs from 47 to 49%, a contrast of 2 points.", "The absorption of a small sphere of it in water has no strong, clear peak between 0.5 and 5 eV, but rises to 46 μm² per μm³ by 5 eV. The sphere's plasmon needs ε₁ near −3.5 and a small ε₂.", "From 3.90 eV to 4.28 eV, ε₁ is negative for one polarisation and positive for another, and that is the widest of several such stretches. But to count as hyperbolic it has to be larger in size than ε₂ in both, and no such range is 0.05 eV wide. Within that stretch it comes nearest at 4.04 eV, where ε is −0.75 + 14i along c and 0.50 + 14i along b.", "The order of its spins splits polarisations that the structure makes alike, so its contrast between polarisations and any hyperbolic range may owe something to that order, and aren't given as values."]}, "run_times": {"this_property": ["r²SCAN single point with independent-particle optics (8 atoms, 720 k-points, 180-point k-mesh for the optics, 128 bands, k·p interpolation between the k-points, spin-polarised): 3.4 min on 4 vCPUs (Intel Xeon)."]}}